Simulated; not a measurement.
{"formula": "TlAgMg2S4", "space_group": "I-42m", "property": "refractive index and optical absorption", "method": {"name": "r²SCAN by independent particles, moved to HSE06's gap, without excitons, local fields, phonons or spin–orbit coupling", "program": "dft", "known_error": "In our tests on 54 crystals with direct gaps over 1.2 eV, it missed the refractive index measured below the gap by 3% on average, while Abbe numbers were about a quarter too high, and absorption near the edge was often only half the measured."}, "notes": ["If p, d or f levels of Tl form a band edge, spin–orbit coupling mixes them, which can shrink the spread between polarisations.", "The onsets share the error of HSE06's gap. In our tests on 80 compounds of Cu or Ag, HSE06 missed the measured gap by 0.35 eV on average, and was usually too narrow.", "The remaining notes are on the crystal's structure and ground state.", "r²SCAN puts Cu's and Ag's filled d levels too high, so such a compound's gap is typically 0.6 to 1.1 eV too narrow, and can close."], "caution": "Some of these results are doubtful; see the notes after them.", "values": {"refractive_index_at_long_wavelengths": 2.36, "electronic_permittivity": 5.58, "refractive_index_at_589_nm": 2.75, "refractive_index_at_589_nm_by_polarisation": {"across c": 2.81, "along c": 2.62}, "birefringence_at_long_wavelengths": 0.034, "birefringence_at_589_nm": 0.183, "abbe_number": null, "onset_of_direct_absorption_at_1_per_μm_eV": 2.06, "onset_above_band_gap_eV": 0.02, "onset_of_direct_absorption_at_10_per_μm_eV": 2.73, "direct_absorption_at_589_nm_per_μm": 1.9, "efficiency_of_an_ideal_solar_cell_0.5_μm_thick_by_direct_absorption_percent": 21.0}, "structure": {"cell": {"a": 5.834, "c": 11.333}, "sites": [["Tl", "2a", 0, 0, 0], ["Ag", "2b", 0, 0, 0.5], ["Mg", "4d", 0, 0.5, 0.25], ["S", "8i", 0.2507, 0.2507, 0.3674]], "relaxed_in": "r²SCAN", "starting_structure": "a calculated one from the Alexandria database"}, "ground_state": {"method": "r²SCAN", "program": "dft", "energy_above_hull_meV_per_atom": 30, "magnetic_order": "none"}, "notes_on_the_results": {"notes": ["Every transition is moved up by 0.62 eV, which makes the least direct gap 2.03 eV, as in HSE06. That is also its band gap.", "The transition across r²SCAN's least direct gap, at Γ, is allowed: its Kane energy 2|p|²/m is 3.61 eV, as a mean over polarisations (5.4 across c and 0.00 along c). That is summed over the 2 transitions within about 0.03 eV of the lowest.", "Some polarisation reaches 1 per μm at 2.04 eV, and at 2.25 eV all of them do, a spread of 0.21 eV. By axis, it is first reached at 2.04 eV across c and 2.25 eV along c.", "Up to 9 eV, the mean ε₂, smoothed by 0.1 eV, has 5 peaks, of which the lowest in energy and the most prominent are 7.3 at 3.0 eV, 4.5 at 4.8 eV, 4.3 at 5.7 eV and 7.4 at 8.2 eV.", "Light of 589 nm lies above the direct gap, so the index there is the real part of a complex one, which we haven't tested and which can change fast with the wavelength. The mean index rises by 0.2591 from 656 to 486 nm, for an Abbe number of 6.7, which doesn't count, since the crystal absorbs at or near those wavelengths.", "Sunlight (AM1.5G) offers 13.9 mA/cm² above the band gap of 2.03 eV, of which a film 500 nm thick on a mirror, with no reflection at its front, absorbs 13.2. With only the radiative loss of a perfect absorber with that gap, a film's efficiency would be 21.0%."]}, "run_times": {"this_property": ["HSE06 single point with band energies (8 atoms, 75 k-points, bands at 5 k-points): 9 s on 16 vCPUs (AMD EPYC).", "r²SCAN single point with independent-particle optics (8 atoms, 5×5×5 k-mesh, 74 bands, k·p interpolation between the k-points): 42 s on 4 vCPUs (Intel Xeon).", "r²SCAN single point with independent-particle optics (8 atoms, 5×5×5 k-mesh, 1 k-point for the optics, 13 empty bands): 18 s on 4 vCPUs (Intel Xeon).", "Together these used 6.4 vCPU-minutes."]}}